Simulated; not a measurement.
{"material": "amorphous SiO₂/largely crystalline HfO₂ with an oxide layer of 75% Dy and 25% Gd", "family": "dipole layers between amorphous silica and largely crystalline hafnia", "design": {"dopant": "Gd", "codopant": "Dy", "share": 75}, "added_cations_1e14_per_cm2": {"Dy": 5.44, "Gd": 1.81}, "method": "Learned potentials made this structure. NEP89 quenched the two films, and PET-MAD relaxed them, and then, with every mass set to 25 u, melted the middle of the stack at 5000 K, held it at 3200 K for 4.5 ps, cooled it to 1400 K in 9 ps and then to 100 K, and relaxed it. r²SCAN in VASP at 420 eV (PAW, Γ point, dipole correction) then relaxed it for up to 12 steps, towards 0.12 eV/Å. Atoms tagged 0 stayed where the potentials put them, and those tagged 2 moved as one body. A threshold shift is the vacuum step of a blank, which is the same stack with a layer of HfO₂, less this stack's. The learned potential is poor for open 4f shells, so it melted Y in place of Dy, and only the DFT relaxation tells the two apart. There Dy is trivalent, with its 4f electrons held in the core, so their levels are left out of the gap. The learned potential is poor for open 4f shells, so it melted Y in place of Gd, and only the DFT relaxation tells the two apart. There Gd is trivalent, with its 4f electrons held in the core, so their levels are left out of the gap. Our DFT code has no PAW file of Eu, Gd or Yb with 4f in the core, so VASP calculated these cells. The undoped ones are our DFT code's.", "check_against_measurements": "This method missed its check: for six elements, differences between mean shifts were 0.32 V off, where 0.25 was allowed and predicting no change gives 0.44. That supports a large change's direction, and not its size. The other quantities are unchecked. Measured with Dy alone, in other stacks: about −0.25 V from a 1 nm cap, of which an unknown share reached the interface (Van Elshocht et al., Journal of Vacuum Science and Technology B 27, 209, 2009). Measured with Gd alone, in other stacks: about −0.35 V from a cap of unknown dose, though +0.11 V without the gate's silicon overlayer (Caraveo-Frescas et al., Applied Physics Letters, 2012).", "limits": "There is no silicon channel, gate metal or fixed charge, and the layer was put at the interface by hand. The potentials have no explicit long-range electrostatics. PET-MAD's energies favour large dipoles more than r²SCAN's do, so it probably exaggerates differences between layers. The slab's free faces can set its gap. The melt's height is fixed by an assumed volume for each oxide, which the added thickness mostly repeats.", "note": "This is one small glass. Its step scatters from glass to glass by 0.6 to 1.2 V, depending on the layer, so only the mean of many is a prediction. A state's shares are of its weight inside VASP's PAW spheres, and another division would give other shares.", "caution": "Some of these results are doubtful; see the notes after them.", "zero_of_the_shifts": "The blank only adds HfO₂ to HfO₂, which should shift nothing, yet its vacuum step lies 0.26 ± 0.05 V from that of the stack with no layer, for an unknown cause. So the zero of these shifts is unsure by about that much, and those from the blank were mostly more negative than the measured ones.", "threshold_shift_of_all_cells_V": {"mean": -0.451, "standard_error": 0.075, "cells": 128, "mean_from_the_stack_with_no_layer": -0.186}, "r2SCAN": {"vacuum_step_hafnia_less_silica_eV": -0.534, "slab_gap_eV": 4.034, "highest_filled_state_shares": {"O": 0.93, "Si": 0.0, "Hf": 0.05, "Dy": 0.02, "Gd": 0.01}, "lowest_empty_state_shares": {"O": 0.21, "Si": 0.0, "Hf": 0.77, "Dy": 0.0, "Gd": 0.01}, "threshold_shift_V": -1.295, "largest_force_left_eV_per_angstrom": 0.106, "dopants": {"Dy": {"effective_coordination_number": 5.27, "oxygen_bond_angstrom": 2.258, "share_of_its_oxygens_on_Si": 0.5, "share_of_its_oxygens_on_Hf": 0.58}, "Gd": {"effective_coordination_number": 5.72, "oxygen_bond_angstrom": 2.325, "share_of_its_oxygens_on_Si": 0.31, "share_of_its_oxygens_on_Hf": 0.92}}, "Si_O_Si_bridges": 40, "oxygens_on_one_Si": 16, "O_O_bonds": 0}, "structure_from_the_learned_potentials": {"cell_angstrom": [10.5, 10.5, 29.0], "elements": "O O Si O O Si O O O O Si Si O Si O O Si Si Si O Si O O O Si Si O O O O Si Si O O O O Si O O O O O Si O Si Si O Si O O O O Si O O O O O O O O Si O Si Si Si O O Si O O O O O Hf O O O O O O Hf Hf Hf Hf O Hf Hf O O O O O O O Hf O Hf O O O O O O Hf O Hf Hf O O Hf O Hf O O O O O Hf Hf Hf O O Hf O O O Hf O O O Hf Hf O O Hf O O O O Hf Hf O O O O O Dy O O O Dy O Gd Gd Dy O Dy O Dy Dy O O O", "tags": "10011100110111100111001010010100011010000001010000110001011001111111010121122121211112211111222221211221122211222122111111112222111221221211222211111111111111111111", "positions_angstrom": [[10.482, 4.862, 11.182], [4.109, 6.675, 7.318], [1.584, 4.051, 7.841], [6.605, 8.948, 11.82], [7.192, 6.561, 10.812], [1.564, 4.568, 10.972], [2.352, 7.379, 5.564], [8.678, 5.124, 7.458], [3.318, 1.684, 10.126], [8.935, 3.262, 9.577], [1.629, 8.667, 6.285], [6.837, 10.27, 18.298], [9.075, 7.744, 12.061], [1.352, 9.246, 9.32], [4.964, 7.151, 16.195], [1.655, 8.47, 7.911], [7.398, 9.168, 8.374], [1.736, 7.885, 14.581], [7.479, 7.564, 12.094], [4.638, 6.897, 10.806], [3.836, 0.393, 6.143], [2.869, 3.189, 7.373], [3.191, 8.639, 14.338], [0.127, 3.354, 7.677], [2.951, 1.913, 11.703], [7.943, 5.652, 6.094], [7.91, 9.407, 5.274], [0.399, 0.022, 9.124], [6.96, 10.434, 7.454], [0.72, 8.303, 10.514], [5.672, 6.67, 7.737], [6.789, 10.482, 5.833], [5.194, 10.15, 5.593], [2.873, 9.661, 9.739], [2.46, 5.747, 11.623], [5.534, 3.272, 6.499], [10.488, 8.55, 11.967], [0.074, 8.82, 5.797], [6.182, 8.06, 8.433], [6.534, 6.389, 6.406], [7.602, 4.289, 5.222], [2.514, 9.981, 5.891], [3.943, 3.288, 6.143], [5.299, 10.458, 9.978], [9.007, 8.393, 6.0], [4.024, 5.875, 11.949], [3.984, 0.674, 7.748], [2.973, 6.073, 6.312], [8.116, 2.613, 7.124], [3.692, 1.853, 5.389], [9.856, 2.42, 11.85], [1.822, 4.378, 9.406], [9.042, 3.619, 7.972], [3.614, 4.779, 5.489], [7.008, 1.477, 5.188], [4.284, 6.119, 13.527], [8.846, 6.849, 5.447], [2.089, 3.283, 11.782], [5.145, 4.686, 11.372], [8.65, 8.45, 7.598], [5.913, 5.393, 8.706], [3.852, 0.369, 9.345], [5.506, 0.688, 18.558], [9.263, 3.783, 11.184], [6.596, 10.246, 10.885], [5.84, 5.843, 10.33], [6.6, 8.828, 19.062], [7.197, 1.105, 11.47], [7.038, 2.917, 5.958], [7.821, 9.788, 9.795], [1.665, 5.462, 7.063], [4.337, 1.959, 12.558], [0.405, 5.992, 23.805], [2.065, 0.822, 12.491], [3.003, 4.446, 19.454], [8.045, 7.733, 21.796], [5.325, 0.738, 21.991], [2.97, 3.497, 15.946], [8.089, 2.481, 23.751], [5.255, 3.823, 18.746], [0.4, 2.492, 23.81], [6.956, 0.692, 15.173], [1.782, 8.557, 20.07], [5.082, 2.537, 17.012], [6.803, 4.505, 19.732], [0.398, 9.494, 23.811], [6.797, 4.232, 23.378], [8.335, 7.697, 19.507], [3.253, 1.496, 17.628], [9.908, 9.212, 20.196], [10.097, 4.935, 17.274], [6.744, 6.352, 19.136], [8.045, 4.23, 21.793], [8.089, 9.478, 23.757], [5.324, 4.237, 21.988], [1.547, 7.743, 23.382], [0.074, 0.74, 21.994], [3.542, 0.764, 19.44], [2.795, 7.749, 21.795], [3.739, 2.55, 20.234], [0.123, 0.872, 17.593], [8.045, 0.729, 21.798], [5.324, 7.741, 21.99], [3.317, 5.551, 17.682], [10.121, 0.706, 19.499], [0.072, 7.742, 21.995], [4.209, 2.488, 22.277], [6.796, 7.733, 23.381], [1.601, 10.494, 19.597], [10.302, 2.782, 15.505], [1.545, 0.742, 23.385], [8.094, 5.977, 23.751], [9.46, 2.487, 22.28], [5.675, 9.785, 14.278], [5.648, 2.486, 23.805], [2.84, 9.494, 23.756], [9.789, 2.535, 20.185], [2.088, 6.401, 15.211], [10.217, 4.361, 19.17], [5.224, 7.876, 14.407], [3.862, 5.257, 15.777], [8.162, 3.862, 18.557], [2.375, 7.997, 18.374], [1.447, 2.285, 16.641], [2.796, 4.24, 21.792], [2.846, 5.992, 23.746], [2.843, 2.496, 23.754], [9.462, 5.986, 22.279], [0.746, 8.443, 15.755], [1.439, 3.285, 18.584], [4.147, 5.99, 20.194], [9.458, 9.489, 22.283], [6.794, 0.732, 23.382], [7.06, 1.982, 16.818], [5.652, 5.986, 23.802], [4.212, 5.989, 22.274], [9.195, 5.951, 20.172], [0.074, 4.237, 21.994], [8.31, 0.247, 18.773], [1.296, 5.687, 19.518], [1.55, 4.24, 23.38], [4.208, 9.49, 22.281], [5.647, 9.486, 23.809], [2.795, 0.746, 21.799], [5.004, 1.475, 15.337], [7.141, 9.821, 16.739], [5.589, 4.258, 15.994], [3.537, 0.4, 14.172], [3.833, 9.296, 20.125], [1.684, 0.899, 15.194], [7.539, 2.462, 14.281], [8.378, 3.602, 16.206], [10.087, 10.123, 12.088], [9.579, 9.662, 16.618], [4.726, 7.389, 18.595], [1.005, 6.625, 17.253], [9.486, 7.814, 17.917], [9.453, 0.838, 10.405], [0.943, 8.005, 13.161], [10.496, 1.284, 13.759], [6.373, 2.908, 12.56], [8.912, 0.098, 14.805], [7.89, 4.213, 11.806], [6.869, 7.088, 13.504]]}, "structure_after_r2SCAN": {"cell_angstrom": [10.5, 10.5, 29.0], "elements": "O O Si O O Si O O O O Si Si O Si O O Si Si Si O Si O O O Si Si O O O O Si Si O O O O Si O O O O O Si O Si Si O Si O O O O Si O O O O O O O O Si O Si Si Si O O Si O O O O O Hf O O O O O O Hf Hf Hf Hf O Hf Hf O O O O O O O Hf O Hf O O O O O O Hf O Hf Hf O O Hf O Hf O O O O O Hf Hf Hf O O Hf O O O Hf O O O Hf Hf O O Hf O O O O Hf Hf O O O O O Dy O O O Dy O Gd Gd Dy O Dy O Dy Dy O O O", "tags": "10011100110111100111001010010100011010000001010000110001011001111111010121122121211112211111222221211221122211222122111111112222111221221211222211111111111111111111", "positions_angstrom": [[10.444, 4.862, 11.18], [4.109, 6.675, 7.318], [1.584, 4.051, 7.841], [6.614, 8.895, 11.763], [7.206, 6.519, 10.779], [1.527, 4.578, 10.966], [2.352, 7.379, 5.564], [8.678, 5.124, 7.458], [3.28, 1.709, 10.061], [8.91, 3.275, 9.563], [1.629, 8.667, 6.285], [6.855, 10.189, 18.126], [9.086, 7.705, 12.003], [1.358, 9.258, 9.302], [4.96, 7.093, 16.081], [1.655, 8.47, 7.911], [7.398, 9.168, 8.374], [1.772, 7.83, 14.45], [7.497, 7.525, 12.053], [4.654, 6.894, 10.776], [3.836, 0.393, 6.143], [2.869, 3.189, 7.373], [3.222, 8.587, 14.215], [0.127, 3.354, 7.677], [2.923, 1.923, 11.642], [7.943, 5.652, 6.094], [7.91, 9.407, 5.274], [0.424, 0.047, 9.096], [6.96, 10.434, 7.454], [0.705, 8.271, 10.433], [5.672, 6.67, 7.737], [6.789, 10.482, 5.833], [5.194, 10.15, 5.593], [2.874, 9.661, 9.742], [2.436, 5.77, 11.577], [5.534, 3.272, 6.499], [10.482, 8.524, 11.881], [0.074, 8.82, 5.797], [6.182, 8.06, 8.433], [6.534, 6.389, 6.406], [7.602, 4.289, 5.222], [2.514, 9.981, 5.891], [3.943, 3.288, 6.143], [5.285, 10.467, 9.986], [9.007, 8.393, 6.0], [4.004, 5.861, 11.885], [3.984, 0.674, 7.748], [2.973, 6.073, 6.312], [8.116, 2.613, 7.124], [3.692, 1.853, 5.389], [9.858, 2.404, 11.786], [1.798, 4.379, 9.402], [9.042, 3.619, 7.972], [3.614, 4.779, 5.489], [7.008, 1.477, 5.188], [4.304, 6.079, 13.456], [8.846, 6.849, 5.447], [2.074, 3.3, 11.771], [5.107, 4.658, 11.319], [8.65, 8.45, 7.598], [5.913, 5.393, 8.706], [3.844, 0.374, 9.341], [5.515, 0.594, 18.367], [9.231, 3.772, 11.171], [6.582, 10.237, 10.893], [5.845, 5.812, 10.321], [6.637, 8.756, 18.903], [7.16, 1.085, 11.516], [7.038, 2.917, 5.958], [7.808, 9.809, 9.786], [1.665, 5.462, 7.063], [4.314, 1.949, 12.475], [0.412, 5.912, 23.559], [2.052, 0.798, 12.392], [3.008, 4.35, 19.238], [8.052, 7.653, 21.551], [5.332, 0.658, 21.746], [2.931, 3.448, 15.705], [8.097, 2.402, 23.505], [5.282, 3.739, 18.493], [0.407, 2.412, 23.564], [6.993, 0.607, 15.022], [1.756, 8.534, 19.884], [5.125, 2.469, 16.806], [6.78, 4.419, 19.541], [0.405, 9.415, 23.566], [6.804, 4.153, 23.132], [8.342, 7.583, 19.292], [3.301, 1.426, 17.386], [9.954, 9.131, 19.955], [10.135, 4.813, 17.103], [6.763, 6.267, 18.964], [8.052, 4.151, 21.547], [8.097, 9.398, 23.511], [5.331, 4.158, 21.742], [1.554, 7.663, 23.137], [0.082, 0.66, 21.748], [3.552, 0.696, 19.206], [2.802, 7.669, 21.55], [3.774, 2.47, 19.997], [0.109, 0.858, 17.41], [8.052, 0.65, 21.552], [5.331, 7.661, 21.744], [3.296, 5.459, 17.485], [10.136, 0.639, 19.3], [0.08, 7.663, 21.75], [4.216, 2.408, 22.032], [6.803, 7.653, 23.135], [1.614, 10.45, 19.34], [10.336, 2.718, 15.34], [1.552, 0.663, 23.14], [8.101, 5.897, 23.506], [9.468, 2.407, 22.034], [5.68, 9.728, 14.162], [5.655, 2.406, 23.559], [2.848, 9.414, 23.51], [9.791, 2.454, 19.969], [2.097, 6.323, 15.03], [10.23, 4.264, 18.996], [5.23, 7.836, 14.321], [3.852, 5.181, 15.597], [8.162, 3.799, 18.392], [2.327, 7.893, 18.23], [1.466, 2.223, 16.474], [2.803, 4.161, 21.546], [2.853, 5.913, 23.501], [2.85, 2.416, 23.508], [9.47, 5.907, 22.033], [0.804, 8.369, 15.639], [1.46, 3.168, 18.4], [4.183, 5.858, 19.975], [9.466, 9.41, 22.037], [6.801, 0.653, 23.137], [7.076, 1.9, 16.658], [5.659, 5.906, 23.556], [4.22, 5.91, 22.028], [9.238, 5.877, 19.953], [0.082, 4.158, 21.748], [8.334, 0.178, 18.569], [1.309, 5.549, 19.326], [1.557, 4.16, 23.135], [4.215, 9.41, 22.035], [5.654, 9.406, 23.563], [2.802, 0.667, 21.553], [5.084, 1.484, 15.083], [7.129, 9.742, 16.562], [5.576, 4.176, 15.745], [3.538, 0.363, 14.065], [3.83, 9.238, 19.9], [1.673, 0.8, 15.072], [7.661, 2.38, 14.177], [8.433, 3.519, 16.069], [10.07, 10.094, 11.975], [9.619, 9.579, 16.463], [4.731, 7.345, 18.435], [1.014, 6.517, 17.08], [9.469, 7.673, 17.701], [9.446, 0.837, 10.346], [0.964, 7.99, 13.049], [10.482, 1.241, 13.661], [6.338, 2.896, 12.615], [8.92, -0.001, 14.642], [7.842, 4.177, 11.779], [6.903, 7.053, 13.468]]}, "notes_on_the_results": {"known_limit": "Where our DFT code holds a lanthanide's 4f shell in the core, it uses pslibrary's PAW files with an added f projector. That projector was set by agreement with VASP, so a repeat in VASP isn't wholly independent. "}, "run_times": ["melt and quench of 2 cells with the learned potential PET-MAD, 64 runs (164 atoms): 3,601 to 6,739 s each on 4 vCPUs (AMD EPYC).", "r²SCAN relaxation in VASP, 128 runs (164 atoms): 1,107 to 6,938 s each on 16 vCPUs (AMD EPYC, Intel Xeon).", "HSE06 single point in VASP, 4 runs (164 atoms): 1,391 to 2,169 s each on 16 vCPUs (AMD EPYC, Intel Xeon)."]}